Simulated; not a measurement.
{"formula": "NiV3O8", "space_group": "C2", "property": "magnetic ordering temperature, exchange couplings and magnons", "method": {"name": "r²SCAN+U (U = 2.4 eV on Ni and 1 eV on V) fit to collinear orders' energies, with a classical Monte Carlo", "program": "The DFT code and UppASD 6.0.2", "known_error": "On oxides and fluorides with a U it was mostly too low, and came within a quarter of the measured ordering temperature for 7 of 9 in our first test but only 1 of 11 in a second, where it gave 0.1 to 2 times the measured one, and it was far too high for a ferromagnetic iodide."}, "notes": ["The couplings are from the energies of collinear orders, with the relaxed crystal held. 22 runs were made, in cells of up to 24 atoms. The k-meshes have 40 to 96 points.", "The magnons are from linear spin-wave theory without anisotropy.", "The Curie–Weiss temperature is much rougher than an ordering temperature, and can have the wrong sign where couplings compete.", "A coupling's neighbours are the number of such pairs that an atom of its first site has, on average.", "With a U the couplings and magnons may still be too strong. Classical spins order too low, which can hide that in the temperature.", "An element's sites are numbered as they come in the structure.", "The remaining notes are on the crystal's structure and ground state.", "In our tests on oxides, the gap in r²SCAN with a U missed measured ones by 0.5 eV on average, and was about as often too wide as too narrow.", "r²SCAN+U can choose the wrong magnetic order, or give one to a crystal that really has none."], "caution": "The crystal's structure or ground state is in some doubt; see the notes after the results.", "structure": {"cell": {"a": 8.132, "b": 7.558, "c": 7.542, "beta": 92.91}, "sites": [["Ni", "2a", 0, 0, 0], ["V", "2b", 0, 0.6321, 0.5], ["V", "4c", 0.1935, 0.327, 0.2481], ["O", "4c", 0.0666, 0.4998, 0.3257], ["O", "4c", 0.0772, 0.1556, 0.1871], ["O", "4c", 0.1679, 0.7672, 0.5732], ["O", "4c", 0.1999, 0.9001, 0.9188]], "relaxed_in": "r²SCAN+U (U = 2.4 eV on Ni and 1 eV on V)", "starting_structure": "a calculated one from the Alexandria database"}, "values": {"neel_temperature_K": 12, "mean_field_temperature_K": 21, "curie_weiss_temperature_K": -27, "model_keeps_the_order": true, "magnon_bandwidth_meV": 9.6, "fastest_magnon_speed_km_per_s": 5.5, "slowest_magnon_speed_km_per_s": 0.7, "mean_spins_with_what_they_induce_μB": {"Ni": 2.0, "V1": 1.0}, "chief_couplings": [{"pair": "Ni–V1", "distance_Å": 4.69, "neighbours": 2, "spins": "parallel", "J_meV": -0.57}, {"pair": "Ni–V1", "distance_Å": 5.49, "neighbours": 2, "spins": "opposed", "J_meV": 0.13}, {"pair": "Ni–V1", "distance_Å": 5.77, "neighbours": 2, "spins": "opposed", "J_meV": -1.39}, {"pair": "Ni–V1", "distance_Å": 6.09, "neighbours": 2, "spins": "parallel", "J_meV": 0.13}, {"pair": "Ni–Ni", "distance_Å": 5.55, "neighbours": 4, "spins": "opposed", "J_meV": -1.15}, {"pair": "V1–V1", "distance_Å": 5.55, "neighbours": 4, "spins": "opposed", "J_meV": -0.72}, {"pair": "V1–V1", "distance_Å": 7.56, "neighbours": 2, "spins": "parallel", "J_meV": -0.14}]}, "ground_state": {"method": "r²SCAN+U", "program": "dft", "energy_above_hull_meV_per_atom": 117, "magnetic_order": "antiferromagnetic"}, "notes_on_the_results": {"notes": ["They are fitted to E = −Σ J e·e over pairs of unit vectors, so a positive J favours parallel spins. There are 12 couplings, out to 9.2 Å, which take in those of longer bonds. Of the couplings, 5 are too small to tell from none, and taken as none. The fit has no separate term for 4 bonds within that reach. The fit misses the energies by 0.02 meV per spin, where those energies span 6.3 meV per spin.", "All of one atom's couplings add up to: Ni +6.26, V1 +4.27 meV. In such a sum each counts as positive where it favours this order. In the model, parallel spins lie 6.3 meV per spin above this order, with the structure held.", "In the model this order is stable against every small turn, so no spiral, canting or other order lies lower.", "With the same couplings, quantum spins that all had one S would have mean-field and Curie–Weiss temperatures (S + 1)/S times as large as these classical ones. But the model's moments differ in size, and if the real spins do too, no such factor holds.", "The remaining notes are on the crystal's structure and ground state.", "Another structure of this formula, one from the Materials Project in space group Cm, lies 57 meV per atom below the crystal.", "In rougher runs, whose k-points may differ, another magnetic order has nearly the lowest one's energy, and a gap in r²SCAN+U that is about 0.4 eV narrower."]}, "run_times": {"this_property": ["r²SCAN+U single point, 20 runs (24 atoms, spin-polarised): from 26 s to 52 s (both of those: 48 k-points) on 16 vCPUs (AMD EPYC), summing to 12 min.", "r²SCAN+U single point, 2 runs (12 atoms, 96 k-points, spin-polarised): 65 to 69 s each on 4 vCPUs (AMD EPYC).", "UppASD, classical Heisenberg Monte Carlo temperature scan with the model's ground state and spin waves (4 spins and 26 couplings per cell, supercells of some thousands of spins): 19 s on 16 vCPUs (AMD EPYC).", "Together these used 3.4 vCPU-hours."]}}